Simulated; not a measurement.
{"material": "amorphous SiO₂/largely crystalline HfO₂ with an oxide layer of 75% Gd and 25% Sr", "family": "dipole layers between amorphous silica and largely crystalline hafnia", "design": {"dopant": "Sr", "codopant": "Gd", "share": 75}, "added_cations_1e14_per_cm2": {"Gd": 5.44, "Sr": 1.81}, "method": "Learned potentials made this structure. NEP89 quenched the two films, and PET-MAD relaxed them, and then, with every mass set to 25 u, melted the middle of the stack at 5000 K, held it at 3200 K for 4.5 ps, cooled it to 1400 K in 9 ps and then to 100 K, and relaxed it. r²SCAN in VASP at 420 eV (PAW, Γ point, dipole correction) then relaxed it for up to 12 steps, towards 0.12 eV/Å. Atoms tagged 0 stayed where the potentials put them, and those tagged 2 moved as one body. A threshold shift is the vacuum step of a blank, which is the same stack with a layer of HfO₂, less this stack's. The learned potential is poor for open 4f shells, so it melted Y in place of Gd, and only the DFT relaxation tells the two apart. There Gd is trivalent, with its 4f electrons held in the core, so their levels are left out of the gap. Our DFT code has no PAW file of Eu, Gd or Yb with 4f in the core, so VASP calculated these cells. The undoped ones are our DFT code's.", "check_against_measurements": "This method missed its check: for six elements, differences between mean shifts were 0.32 V off, where 0.25 was allowed and predicting no change gives 0.44. That supports a large change's direction, and not its size. The other quantities are unchecked. Measured with Gd alone, in other stacks: about −0.35 V from a cap of unknown dose, though +0.11 V without the gate's silicon overlayer (Caraveo-Frescas et al., Applied Physics Letters, 2012). Measured with Sr alone, in other stacks: the most negative of five caps of unknown dose (Kirsch et al., Applied Physics Letters, 2008), whose shifts were 0.25 to 0.6 V in size (Sivasubramani et al., VLSI Symposium 2007).", "limits": "There is no silicon channel, gate metal or fixed charge, and the layer was put at the interface by hand. The potentials have no explicit long-range electrostatics. PET-MAD's energies favour large dipoles more than r²SCAN's do, so it probably exaggerates differences between layers. The slab's free faces can set its gap. The melt's height is fixed by an assumed volume for each oxide, which the added thickness mostly repeats.", "note": "This is one small glass. Its step scatters from glass to glass by 0.6 to 1.2 V, depending on the layer, so only the mean of many is a prediction. A state's shares are of its weight inside VASP's PAW spheres, and another division would give other shares.", "zero_of_the_shifts": "The blank only adds HfO₂ to HfO₂, which should shift nothing, yet its vacuum step lies 0.26 ± 0.05 V from that of the stack with no layer, for an unknown cause. So the zero of these shifts is unsure by about that much, and those from the blank were mostly more negative than the measured ones.", "threshold_shift_of_all_cells_V": {"mean": -0.618, "standard_error": 0.074, "cells": 128, "mean_from_the_stack_with_no_layer": -0.353}, "r2SCAN": {"vacuum_step_hafnia_less_silica_eV": -0.909, "slab_gap_eV": 4.195, "highest_filled_state_shares": {"O": 0.92, "Si": 0.0, "Hf": 0.06, "Gd": 0.01, "Sr": 0.01}, "lowest_empty_state_shares": {"O": 0.18, "Si": 0.0, "Hf": 0.62, "Gd": 0.21, "Sr": 0.0}, "threshold_shift_V": -0.357, "largest_force_left_eV_per_angstrom": 0.114, "dopants": {"Gd": {"effective_coordination_number": 5.32, "oxygen_bond_angstrom": 2.302, "share_of_its_oxygens_on_Si": 0.46, "share_of_its_oxygens_on_Hf": 0.64}, "Sr": {"effective_coordination_number": 5.44, "oxygen_bond_angstrom": 2.495, "share_of_its_oxygens_on_Si": 0.27, "share_of_its_oxygens_on_Hf": 0.82}}, "Si_O_Si_bridges": 41, "oxygens_on_one_Si": 14, "O_O_bonds": 0}, "structure_from_the_learned_potentials": {"cell_angstrom": [10.5, 10.5, 29.0], "elements": "O O Si O O O O O O Si Si O Si Si Si O O O Si O O O Si O O O Si Si O O Si O O O Si O Si O O Si O O O O O Si O Si O Si Si O O Si Si Si O O O O O Si O O O O Si Si O O O O Hf O O Hf Hf O O Hf O O O Hf O O O O O O O O O Hf O O O Hf Hf O O Hf O Hf O O Hf O Hf O Hf O O O Hf O Hf Hf O O O O O Hf Hf O Hf Hf Hf Hf O O O O O O Hf O O O O Hf O O Gd O O O Gd O O Gd Gd Gd O O O O Sr Sr Gd O O", "tags": "0111101110000010111110111110000101101110001000100110001101101110110101012112212111112221121122221122211112222121211112222211211211111122112222221111111111111111111", "positions_angstrom": [[4.499, 5.243, 7.94], [2.167, 2.817, 9.484], [6.33, 6.557, 11.338], [3.188, 0.822, 11.058], [1.008, 9.837, 10.334], [5.368, 9.921, 7.77], [5.654, 7.797, 12.071], [9.144, 0.356, 10.293], [10.174, 5.958, 10.639], [0.792, 3.009, 8.59], [7.914, 2.068, 6.316], [8.447, 5.785, 8.449], [2.76, 0.124, 5.576], [0.438, 2.083, 5.806], [8.982, 6.684, 9.78], [2.792, 8.955, 5.162], [1.086, 4.046, 11.388], [9.488, 8.23, 9.557], [0.262, 5.268, 11.967], [9.672, 9.026, 12.154], [2.595, 7.802, 14.358], [0.823, 3.657, 5.421], [2.57, 9.838, 10.771], [5.994, 1.057, 9.766], [7.213, 8.129, 14.568], [7.759, 2.654, 10.826], [9.627, 2.99, 13.552], [3.788, 9.513, 7.963], [1.086, 4.467, 7.872], [6.609, 2.054, 5.311], [2.963, 7.455, 5.993], [3.34, 5.057, 10.386], [4.731, 3.863, 5.686], [5.991, 5.2, 12.155], [4.742, 5.043, 9.501], [4.02, 1.155, 5.157], [2.508, 3.695, 10.799], [1.399, 6.183, 12.76], [2.468, 1.068, 16.106], [8.201, 5.135, 6.992], [9.337, 1.757, 5.563], [6.716, 5.608, 6.423], [9.817, 2.061, 12.218], [8.079, 3.522, 7.02], [2.84, 0.066, 7.195], [6.01, 0.874, 8.185], [5.502, 6.379, 9.925], [5.057, 2.26, 5.843], [9.622, 5.495, 6.222], [9.221, 1.917, 10.704], [6.188, 2.402, 10.629], [3.342, 8.028, 7.47], [1.396, 0.926, 5.115], [5.08, 5.308, 6.411], [1.379, 6.656, 14.367], [6.282, 6.863, 14.98], [7.493, 1.018, 7.507], [0.098, 2.522, 14.766], [3.283, 3.108, 12.1], [1.676, 6.366, 6.01], [5.468, 3.626, 9.856], [3.875, 1.599, 12.273], [10.017, 2.779, 9.565], [4.261, 6.503, 5.612], [3.482, 9.386, 9.527], [2.814, 8.928, 12.058], [0.707, 5.04, 6.359], [9.942, 9.44, 10.634], [0.707, 1.94, 7.388], [8.121, 2.931, 14.172], [5.08, 1.998, 7.456], [5.503, 2.039, 12.094], [9.039, 4.796, 22.346], [5.823, 2.204, 19.899], [3.549, 5.582, 17.667], [3.787, 2.209, 23.451], [7.287, 2.21, 23.453], [10.391, 7.044, 14.707], [5.536, 6.158, 23.826], [0.289, 0.916, 16.07], [1.736, 2.329, 19.602], [2.099, 5.615, 15.384], [8.805, 7.178, 19.483], [0.038, 1.32, 19.44], [0.283, 8.932, 22.07], [9.04, 3.353, 23.875], [3.787, 8.931, 22.067], [3.867, 0.125, 18.376], [9.007, 8.348, 16.707], [3.791, 6.21, 21.867], [4.001, 7.742, 19.364], [0.861, 7.834, 19.08], [7.281, 8.93, 22.068], [9.032, 10.044, 22.353], [7.285, 6.211, 21.867], [9.032, 0.91, 23.825], [3.909, 2.7, 18.099], [9.538, 8.801, 18.535], [5.535, 10.048, 22.356], [7.291, 3.681, 22.059], [2.036, 3.351, 23.869], [2.889, 9.936, 14.876], [5.703, 9.826, 20.354], [3.644, 6.857, 16.163], [8.538, 2.094, 19.559], [0.287, 6.212, 21.866], [5.54, 4.798, 22.344], [5.536, 0.913, 23.832], [0.284, 7.455, 23.456], [9.126, 10.206, 20.113], [3.785, 7.456, 23.456], [0.157, 5.25, 17.93], [9.031, 8.599, 23.88], [7.558, 4.073, 17.712], [0.054, 5.976, 19.672], [1.997, 5.159, 20.182], [2.542, 9.052, 18.745], [0.285, 2.208, 23.45], [2.035, 6.156, 23.822], [3.789, 3.68, 22.057], [2.035, 0.909, 23.823], [0.283, 0.961, 21.866], [2.115, 10.321, 20.249], [7.074, 0.581, 19.59], [7.282, 7.455, 23.457], [8.984, 4.712, 20.279], [7.309, 3.733, 19.587], [2.035, 10.043, 22.351], [4.546, 1.388, 16.726], [3.788, 5.819, 19.614], [2.792, 8.566, 16.756], [4.792, 10.08, 15.708], [5.676, 5.186, 20.104], [10.235, 2.193, 17.56], [3.793, 0.961, 21.868], [2.035, 8.598, 23.878], [3.586, 1.54, 19.745], [9.799, 4.583, 13.084], [7.282, 0.961, 21.869], [0.287, 3.681, 22.055], [5.532, 8.602, 23.885], [2.039, 4.795, 22.344], [9.036, 6.158, 23.824], [5.538, 3.355, 23.87], [6.864, 9.398, 16.459], [0.842, 9.932, 14.789], [6.53, 0.938, 17.538], [5.723, 7.323, 16.498], [7.812, 2.348, 16.393], [0.49, 10.3, 18.026], [4.783, 6.443, 14.397], [6.684, 7.718, 20.041], [6.194, 3.866, 13.81], [9.387, 8.934, 14.269], [3.601, 0.854, 13.633], [5.671, 2.606, 15.561], [7.388, 9.185, 18.577], [8.808, 0.348, 15.696], [1.831, 3.757, 17.27], [8.983, 5.907, 16.452], [3.723, 7.068, 12.416], [7.849, 6.736, 10.909], [7.108, 5.488, 14.963]]}, "structure_after_r2SCAN": {"cell_angstrom": [10.5, 10.5, 29.0], "elements": "O O Si O O O O O O Si Si O Si Si Si O O O Si O O O Si O O O Si Si O O Si O O O Si O Si O O Si O O O O O Si O Si O Si Si O O Si Si Si O O O O O Si O O O O Si Si O O O O Hf O O Hf Hf O O Hf O O O Hf O O O O O O O O O Hf O O O Hf Hf O O Hf O Hf O O Hf O Hf O Hf O O O Hf O Hf Hf O O O O O Hf Hf O Hf Hf Hf Hf O O O O O O Hf O O O O Hf O O Gd O O O Gd O O Gd Gd Gd O O O O Sr Sr Gd O O", "tags": "0111101110000010111110111110000101101110001000100110001101101110110101012112212111112221121122221122211112222121211112222211211211111122112222221111111111111111111", "positions_angstrom": [[4.499, 5.243, 7.94], [2.152, 2.889, 9.508], [6.223, 6.82, 11.238], [3.125, 0.924, 10.993], [0.924, 9.958, 10.235], [5.368, 9.921, 7.77], [5.533, 8.114, 11.86], [9.05, 0.439, 10.27], [10.132, 6.065, 10.58], [0.792, 3.009, 8.59], [7.914, 2.068, 6.316], [8.447, 5.785, 8.449], [2.76, 0.124, 5.576], [0.438, 2.083, 5.806], [8.915, 6.761, 9.747], [2.792, 8.955, 5.162], [1.065, 4.185, 11.406], [9.387, 8.317, 9.494], [0.179, 5.395, 11.931], [9.617, 9.094, 12.073], [2.399, 8.046, 14.344], [0.823, 3.657, 5.421], [2.479, 9.95, 10.711], [5.959, 1.096, 9.758], [7.03, 8.289, 14.537], [7.703, 2.738, 10.77], [9.415, 3.162, 13.496], [3.788, 9.513, 7.963], [1.086, 4.467, 7.872], [6.609, 2.054, 5.311], [2.963, 7.455, 5.993], [3.305, 5.185, 10.355], [4.731, 3.863, 5.686], [5.702, 5.557, 12.133], [4.73, 5.14, 9.508], [4.02, 1.155, 5.157], [2.473, 3.829, 10.785], [1.255, 6.347, 12.751], [2.226, 1.332, 16.036], [8.201, 5.135, 6.992], [9.337, 1.757, 5.563], [6.716, 5.608, 6.423], [9.708, 2.165, 12.221], [8.079, 3.522, 7.02], [2.84, 0.066, 7.195], [6.01, 0.874, 8.185], [5.501, 6.508, 9.794], [5.057, 2.26, 5.843], [9.622, 5.495, 6.222], [9.161, 1.995, 10.688], [6.137, 2.447, 10.609], [3.342, 8.028, 7.47], [1.396, 0.926, 5.115], [5.08, 5.308, 6.411], [1.22, 6.869, 14.336], [6.094, 7.05, 15.004], [7.493, 1.018, 7.507], [-0.165, 2.769, 14.772], [3.28, 3.23, 12.062], [1.676, 6.366, 6.01], [5.43, 3.72, 9.909], [3.802, 1.688, 12.222], [10.009, 2.82, 9.562], [4.261, 6.503, 5.612], [3.428, 9.427, 9.518], [2.654, 9.068, 12.021], [0.707, 5.04, 6.359], [9.869, 9.525, 10.559], [0.707, 1.94, 7.388], [7.875, 3.117, 14.025], [5.08, 1.998, 7.456], [5.44, 2.078, 12.063], [8.768, 5.18, 22.267], [5.571, 2.543, 19.822], [3.315, 5.88, 17.654], [3.516, 2.593, 23.373], [7.016, 2.594, 23.375], [10.219, 7.228, 14.682], [5.265, 6.542, 23.748], [0.048, 1.154, 16.054], [1.476, 2.646, 19.52], [1.962, 5.847, 15.356], [8.564, 7.517, 19.417], [-0.225, 1.657, 19.385], [0.012, 9.316, 21.991], [8.769, 3.737, 23.797], [3.516, 9.315, 21.988], [3.59, 0.426, 18.314], [8.834, 8.64, 16.677], [3.52, 6.594, 21.789], [3.731, 8.07, 19.319], [0.61, 8.172, 19.046], [7.01, 9.314, 21.99], [8.761, 10.428, 22.274], [7.014, 6.595, 21.789], [8.762, 1.294, 23.747], [3.658, 2.979, 18.022], [9.301, 9.135, 18.501], [5.264, 10.432, 22.278], [7.021, 4.065, 21.981], [1.765, 3.735, 23.791], [2.654, 10.164, 14.872], [5.435, 10.206, 20.275], [3.445, 7.136, 16.163], [8.267, 2.44, 19.485], [0.016, 6.596, 21.788], [5.269, 5.182, 22.266], [5.265, 1.297, 23.754], [0.013, 7.839, 23.378], [8.89, 10.566, 20.055], [3.515, 7.84, 23.377], [-0.062, 5.568, 17.899], [8.76, 8.983, 23.802], [7.29, 4.421, 17.695], [-0.193, 6.322, 19.621], [1.731, 5.518, 20.139], [2.285, 9.37, 18.697], [0.014, 2.592, 23.371], [1.764, 6.54, 23.744], [3.518, 4.064, 21.979], [1.764, 1.293, 23.744], [0.012, 1.345, 21.788], [1.861, 10.659, 20.184], [6.819, 0.941, 19.519], [7.011, 7.839, 23.378], [8.721, 5.072, 20.216], [7.048, 4.077, 19.558], [1.764, 10.427, 22.272], [4.294, 1.66, 16.676], [3.522, 6.152, 19.583], [2.552, 8.82, 16.739], [4.542, 10.323, 15.7], [5.402, 5.521, 20.058], [9.976, 2.479, 17.502], [3.522, 1.345, 21.79], [1.764, 8.983, 23.8], [3.319, 1.846, 19.669], [9.638, 4.72, 12.973], [7.012, 1.345, 21.791], [0.016, 4.065, 21.977], [5.261, 8.986, 23.806], [1.768, 5.179, 22.266], [8.765, 6.542, 23.746], [5.267, 3.739, 23.792], [6.672, 9.721, 16.366], [0.616, 10.178, 14.779], [6.262, 1.269, 17.473], [5.537, 7.552, 16.508], [7.593, 2.689, 16.349], [0.255, 10.616, 17.984], [4.595, 6.702, 14.399], [6.39, 8.064, 19.956], [5.932, 4.078, 13.721], [9.221, 9.125, 14.194], [3.436, 0.992, 13.584], [5.396, 2.865, 15.493], [7.184, 9.558, 18.514], [8.575, 0.619, 15.657], [1.582, 4.043, 17.199], [8.745, 6.224, 16.468], [3.64, 7.223, 12.375], [7.781, 6.813, 10.888], [6.884, 5.647, 14.974]]}, "run_times": ["melt and quench of 2 cells with the learned potential PET-MAD, 64 runs (163 atoms): 2,127 to 6,183 s each on 4 vCPUs (AMD EPYC, Intel Xeon).", "r²SCAN relaxation in VASP, 128 runs (163 atoms): 764 to 6,133 s each on 16 vCPUs (AMD EPYC, Intel Xeon).", "HSE06 single point in VASP, 4 runs (163 atoms): 1,410 to 1,821 s each on 16 vCPUs (AMD EPYC, Intel Xeon)."]}